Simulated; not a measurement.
{"formula": "LaMg5Ge2", "space_group": "Immm", "property": "electric field gradients and quadrupole couplings", "method": {"name": "r²SCAN", "program": "dft", "known_error": "In our tests on 74 crystals, 83 quadrupole couplings of various elements lay typically 10% from the measured ones, and within 25% four times in five, though small ones can be far off."}, "notes": ["The gradients are for atoms at rest. Vzz is the tensor's principal value of largest size. A coupling is the size of eQVzz/h, for the isotope's tabulated quadrupole moment Q (Stone, IAEA, INDC(NDS)-0833, 2021). A site's number counts its element's sites in the structure's order."], "caution": "Some of these results are doubtful; see the notes after them.", "structure": {"cell": {"a": 4.254, "b": 8.309, "c": 10.281}, "sites": [["La", "2a", 0, 0, 0], ["Mg", "2d", 0.5, 0, 0.5], ["Mg", "8l", 0, 0.1835, 0.3475], ["Ge", "4j", 0.5, 0, 0.2321]], "relaxed_in": "r²SCAN", "starting_structure": "a calculated one from the Alexandria database"}, "values": {"sites": {"La": {"Vzz_1e21_V_per_m2": 10.5, "asymmetry": 0.13, "Vzz_axis": "along b", "isotope": "139La", "quadrupole_coupling_size_MHz": 52.5, "highest_NQR_line_MHz": 11.2}, "Mg1": {"Vzz_1e21_V_per_m2": -0.96, "asymmetry": 0.37, "isotope": "25Mg", "quadrupole_coupling_size_MHz": 4.6, "highest_NQR_line_MHz": 1.35}, "Mg2": {"Vzz_1e21_V_per_m2": 0.4, "asymmetry": 0.11, "isotope": "25Mg", "quadrupole_coupling_size_MHz": 1.92, "highest_NQR_line_MHz": 0.576}, "Ge": {"Vzz_1e21_V_per_m2": 5.16, "asymmetry": 0.26, "isotope": "73Ge", "quadrupole_coupling_size_MHz": 24.4, "highest_NQR_line_MHz": 4.05}}}, "ground_state": {"method": "r²SCAN", "program": "dft", "energy_above_hull_meV_per_atom": 60, "magnetic_order": "none"}, "notes_on_the_results": {"notes": ["At Mg1, Mg2 and Ge, a coarser mesh of k-points may change the gradient by up to a quarter, or by 0.04 × 10²¹ V/m² where it is small."]}, "run_times": {"this_property": ["r²SCAN single point with electric field gradients, 2 runs (8 atoms): 10 s (1,152 k-points) and 18 s (2,304 k-points) on 16 vCPUs (AMD EPYC)."]}}